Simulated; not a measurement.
{"material": "amorphous Si₆₆Y₂₈Mg₆ oxynitride with 42% N", "family": "silicate glasses and oxynitrides", "design": {"base": "Si", "second": "Mg", "second_percent": 6, "third": "Y", "third_percent": 28, "fourth": null, "fourth_percent": 0, "nitrogen": 42}, "nominal_atomic_percent": {"Mg": 2.41, "N": 25.12, "O": 34.68, "Si": 26.53, "Y": 11.26}, "method": "One cell of this glass, which learned potentials quenched from the melt and DFT then relaxed. One cell's values scatter about the glass's. Springs kept the hot anions from pairing. So fast a quench leaves more disorder than a real glass has, and the composition may really crystallise or unmix. VASP then calculated the cells in r²SCAN+rVV10 at one k-point, without spin. A cell counts as relaxed if no force is over 0.15 eV/Å. A learned potential proposes how the ions follow a strain or a field, and directions in which it slides are pinned. That can leave one cell's modulus a fifth too high. The moduli are Voigt's averages, an upper bound. Neighbours are counted within 1.32 times the cation's usual distance to its three nearest anions, and their means are over the cations. The mean bond length averages each kind of bond's median. The formation energy is from the elements' crystals and molecules, whose runs had their own cutoff and k-meshes, with no correction. The electrons' responses are plain r²SCAN's. The spectrum is of independent electrons on a finer mesh, with the empty bands raised by HSE06's shift. Tauc's line is fitted where α is 30,000 to 200,000 per cm, and no gap is given where it ends well below the cells' lowest transitions. The index is at 633 nm, from ε∞ in a finite field, with that spectrum's dispersion.", "check_against_measurements": {"summary": "Against measurements on dense films and bulk glasses of oxides and oxynitrides, this method's mean error, and its root-mean-square error in a change, were: density 1% low and 5% (45 cases); Young's modulus 18% low and 21% (29 cases); index 1% high and 3% (34 cases); dielectric constant κ 3% low and 37% (76 cases); Tauc gap 13% low and 23% (31 cases, and 1 with no value). Over amorphous materials of all sorts, they were 1% high and 2% for 50 bond lengths, and 1% high and 13% for 53 coordination numbers. No formation energy or thermal conductivity was compared.", "properties": {"density": {"bar": "met", "least_change_taken_as_resolved": "12%"}, "Young's modulus": {"bar": "missed, with an error in a change of 21% (23% among films), against a bar of 11% and 64% for predicting no change", "least_change_taken_as_resolved": "26%"}, "refractive index": {"bar": "missed, with an error in a change of 4.1% among films, against a bar of 3.5% and 19% for predicting no change", "least_change_taken_as_resolved": "7%"}, "dielectric constant κ": {"bar": "missed, with an error in a change of 37% (45% among films), against a bar of 15% and 90% for predicting no change", "least_change_taken_as_resolved": "45%"}, "Tauc gap": {"bar": "missed, with an error in a change of 23%, against a bar of 9% and 39% for predicting no change", "least_change_taken_as_resolved": "26%"}, "mean bond length": {"bar": "missed, with an error in a change of 2.7% among films, against a bar of 2% and 22% for predicting no change", "least_change_taken_as_resolved": "4%"}, "mean coordination number": {"bar": "missed, with an error in a change of 13% (15% among films), against a bar of 10% and 69% for predicting no change", "least_change_taken_as_resolved": "17%"}}}, "atoms_in_the_cell": {"Mg": 3, "N": 25, "O": 34, "Si": 26, "Y": 11}, "density_g_per_cm3": 3.657, "youngs_modulus_gpa": 127.84, "mean_coordination": 4.575, "mean_bond_length_angstrom": 1.948, "formation_energy_ev_per_atom": -2.402, "static_dielectric_constant": 10.755, "refractive_index": 1.901, "tauc_gap_ev": 4.542, "bulk_modulus_gpa": 110.482, "shear_modulus_gpa": 48.9, "electronic_dielectric_constant": 3.519, "hse06_gap_between_levels_at_gamma_ev": 4.194, "failures": [], "structure_from_the_learned_potential": {"cubic_cell_side_angstrom": 10.684, "positions_angstrom": {"Mg": [[5.09, 6.742, 0.703], [9.797, 3.477, 6.141], [2.302, 6.886, 5.763]], "N": [[7.987, 7.504, 7.636], [5.647, 4.781, 3.292], [6.826, 1.526, 10.647], [9.536, 6.679, 5.074], [2.005, 7.646, 3.943], [5.231, 6.805, 7.756], [8.068, 1.639, 2.827], [6.067, 1.344, 7.802], [2.705, 5.938, 9.346], [8.481, 4.579, 3.621], [3.98, 3.537, 5.206], [4.896, 10.353, 0.554], [9.969, 3.044, 1.67], [0.773, 7.496, 0.027], [3.867, 8.006, 10.025], [10.43, 4.934, 10.283], [8.826, 6.68, 0.866], [6.134, 9.197, 8.839], [4.259, 6.382, 5.104], [0.347, 5.783, 2.47], [5.053, 2.354, 1.958], [6.945, 5.858, 5.636], [9.016, 10.109, 7.071], [2.676, 8.037, 7.44], [2.397, 2.676, 7.582]], "O": [[1.756, 1.745, 5.025], [1.322, 9.753, 9.327], [0.15, 10.237, 0.772], [7.132, 3.558, 8.77], [8.668, 1.375, 8.881], [0.145, 1.989, 10.16], [9.304, 5.089, 7.237], [2.071, 1.283, 2.55], [7.871, 10.158, 4.655], [0.346, 10.465, 4.032], [5.667, 8.458, 5.652], [2.822, 6.609, 1.424], [1.822, 10.631, 6.903], [6.573, 6.715, 10.01], [6.177, 1.392, 4.938], [10.656, 1.783, 7.007], [9.421, 8.54, 2.732], [8.374, 2.161, 6.372], [1.811, 3.401, 0.694], [2.057, 5.167, 6.655], [10.567, 7.861, 7.548], [5.057, 4.752, 0.563], [7.343, 9.047, 1.297], [7.34, 3.919, 1.408], [3.633, 10.328, 8.755], [4.468, 4.223, 7.662], [3.931, 1.85, 10.334], [5.891, 10.484, 3.026], [2.811, 5.01, 3.307], [7.231, 6.984, 3.03], [9.416, 9.059, 9.603], [5.012, 8.167, 2.073], [0.136, 4.225, 4.637], [3.18, 10.442, 4.246]], "Si": [[8.486, 3.235, 2.493], [3.694, 7.115, 8.457], [1.576, 1.551, 6.714], [9.962, 5.47, 3.961], [1.735, 0.435, 3.944], [8.257, 7.793, 1.98], [9.257, 8.701, 7.988], [8.508, 6.29, 6.402], [5.545, 6.865, 6.076], [0.204, 3.422, 0.257], [5.701, 3.889, 1.798], [5.25, 1.395, 0.532], [9.176, 1.091, 7.328], [4.733, 9.543, 9.694], [4.203, 4.934, 4.262], [10.412, 6.229, 0.827], [2.464, 7.096, 10.6], [7.093, 5.591, 3.878], [2.362, 9.588, 8.018], [6.518, 7.583, 8.632], [0.19, 9.082, 10.336], [1.942, 6.438, 2.852], [7.044, 1.905, 9.027], [7.18, 0.652, 3.831], [3.161, 3.905, 6.713], [5.838, 9.504, 1.701]], "Y": [[6.63, 10.2, 6.731], [7.947, 5.047, 10.171], [6.225, 3.113, 6.617], [8.981, 0.907, 0.642], [1.948, 0.965, 0.211], [0.626, 5.94, 8.254], [4.313, 1.656, 3.908], [1.269, 3.351, 2.983], [4.104, 8.479, 4.024], [9.747, 8.989, 4.756], [3.662, 3.861, 9.64]]}}, "structure_relaxed_by_dft": {"cubic_cell_side_angstrom": 10.67, "positions_angstrom": {"Mg": [[5.067, 6.726, 0.708], [9.776, 3.467, 6.118], [2.277, 6.886, 5.746]], "N": [[7.986, 7.495, 7.64], [5.643, 4.771, 3.293], [6.82, 1.52, 10.64], [9.547, 6.659, 5.086], [2.006, 7.66, 3.922], [5.239, 6.794, 7.754], [8.062, 1.62, 2.818], [6.035, 1.344, 7.791], [2.698, 5.939, 9.315], [8.476, 4.57, 3.616], [3.955, 3.527, 5.185], [4.874, 10.343, 0.56], [9.966, 3.02, 1.669], [0.769, 7.481, 0.034], [3.862, 8.006, 10.005], [10.409, 4.922, 10.271], [8.804, 6.665, 0.862], [6.135, 9.202, 8.836], [4.25, 6.371, 5.104], [0.349, 5.774, 2.467], [5.038, 2.353, 1.956], [6.941, 5.861, 5.625], [9.026, 10.091, 7.064], [2.706, 8.046, 7.398], [2.404, 2.674, 7.582]], "O": [[1.739, 1.758, 5.025], [1.326, 9.726, 9.306], [0.191, 10.225, 0.785], [7.102, 3.549, 8.759], [8.64, 1.37, 8.864], [0.134, 1.98, 10.125], [9.271, 5.059, 7.235], [2.087, 1.27, 2.554], [7.861, 10.125, 4.646], [0.341, 10.463, 4.042], [5.658, 8.452, 5.654], [2.824, 6.596, 1.409], [1.801, 10.621, 6.889], [6.553, 6.722, 10.018], [6.174, 1.39, 4.935], [10.64, 1.797, 7.014], [9.424, 8.528, 2.714], [8.362, 2.145, 6.349], [1.806, 3.386, 0.685], [2.04, 5.161, 6.639], [10.561, 7.833, 7.575], [5.061, 4.742, 0.555], [7.336, 9.052, 1.299], [7.337, 3.905, 1.41], [3.627, 10.33, 8.738], [4.459, 4.232, 7.633], [3.934, 1.852, 10.312], [5.873, 10.474, 3.024], [2.808, 5.017, 3.298], [7.225, 6.983, 3.028], [9.407, 9.069, 9.61], [5.002, 8.148, 2.07], [0.145, 4.202, 4.626], [3.179, 10.434, 4.286]], "Si": [[8.485, 3.217, 2.49], [3.692, 7.113, 8.431], [1.571, 1.558, 6.713], [9.96, 5.459, 3.958], [1.737, 0.439, 3.957], [8.244, 7.789, 1.97], [9.252, 8.694, 7.992], [8.499, 6.28, 6.401], [5.537, 6.856, 6.073], [0.193, 3.408, 0.251], [5.698, 3.882, 1.798], [5.243, 1.396, 0.535], [9.168, 1.087, 7.322], [4.726, 9.545, 9.679], [4.196, 4.93, 4.255], [10.392, 6.217, 0.824], [2.461, 7.09, 10.573], [7.089, 5.584, 3.872], [2.363, 9.578, 7.996], [6.512, 7.586, 8.633], [0.205, 9.067, 10.332], [1.94, 6.442, 2.839], [7.017, 1.894, 9.019], [7.175, 0.642, 3.827], [3.146, 3.902, 6.691], [5.822, 9.492, 1.698]], "Y": [[6.618, 10.195, 6.715], [7.905, 5.038, 10.156], [6.21, 3.112, 6.602], [8.978, 0.877, 0.629], [1.952, 0.98, 0.21], [0.6, 5.894, 8.237], [4.313, 1.649, 3.897], [1.287, 3.345, 2.977], [4.101, 8.481, 4.028], [9.742, 8.971, 4.739], [3.659, 3.852, 9.61]]}}, "run_times": ["melt and quench on the learned potential PET-MAD-S 1.6 (with VASP's single points, to correct its pressure), 6 runs (99 to 102 atoms): 5,147 to 6,900 s each on 4 vCPUs (AMD EPYC).", "r²SCAN+rVV10 relaxation in VASP, 6 runs (99 to 102 atoms): 268 to 703 s each on 16 vCPUs (AMD EPYC).", "r²SCAN response to a field in VASP, 4 runs (99 to 102 atoms): 1,062 to 1,770 s each on 16 vCPUs (AMD EPYC).", "r²SCAN+rVV10 force constants in VASP, 4 runs (99 to 102 atoms): 435 to 905 s each on 16 vCPUs (AMD EPYC, Intel Xeon).", "r²SCAN+rVV10 elastic constants in VASP, 6 runs (99 to 102 atoms): 643 to 1,547 s each on 16 vCPUs (AMD EPYC, Intel Xeon).", "HSE06 levels in VASP, 4 runs (99 to 102 atoms): 127 to 332 s each on 16 vCPUs (AMD EPYC, Intel Xeon).", "r²SCAN optical spectrum in VASP, 4 runs (99 to 102 atoms): 561 to 743 s each on 16 vCPUs (AMD EPYC)."]}